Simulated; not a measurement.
{"formula": "LaYIn4", "space_group": "Imm2", "property": "magnetic ground state among collinear orders", "method": {"name": "r²SCAN", "program": "dft", "known_error": "On metals with no moment on V to Ni or in an f shell in our tests, it told rightly whether a magnet has a net moment or is an antiferromagnet in 4 of 7, gave moments to 7 of 18 that have no magnetic order, and made weak magnets' moments several times too large. Its competing phases and elements may have used any of our builds. Put on one zero, their energies agreed within 0.13 meV per atom in nine of ten, but about one magnetic run in fifty ended in another state."}, "notes": ["The moments are spins alone, and a site's is that within a sphere whose radius is about 0.4 of its atom's shortest bond."], "caution": "Some of these results are doubtful; see the notes after them.", "values": {"magnetic_order": "ferromagnetic", "kind_of_order_is_decided_in_this_method": false, "net_moment_μB_per_formula_unit": 0.5, "magnetisation_T": 0.036, "site_moments_μB": {"La": 0.1, "Y": 0.13}, "spin_polarisation_at_fermi_level_percent": -9, "list_of_orders": [{"order": "parallel spins", "energy_meV_per_magnetic_atom": -1.5}, {"order": "no moments", "energy_meV_per_magnetic_atom": 0}]}, "structure": {"cell": {"a": 4.713, "b": 7.548, "c": 9.15}, "sites": [["La", "2a", 0, 0, 0], ["Y", "2b", 0, 0.5, 0.1226], ["In", "4d", 0, 0.1975, 0.397], ["In", "4d", 0, 0.294, 0.7135]], "relaxed_in": "r²SCAN", "starting_structure": "a calculated one from the Alexandria database"}, "ground_state": {"method": "r²SCAN", "program": "dft", "energy_above_hull_meV_per_atom": 28}, "notes_on_the_results": {"notes": ["By their coarse meshes of k-points, the list's energies can be several meV off.", "The polarisation is averaged over about 0.1 eV, and is negative since it favours the minority spin.", "The magnetic order is undecided, since the lowest states are too close to rank with confidence. One of them has no moments, and the values are for another. DFT often gives a metal weak moments that the real one lacks, so this one's may not be real.", "This is the lowest state found from six collinear starts. The list's distances and energies, per La or Y atom, are from rougher runs with fewer k-points, on the structure relaxed from parallel spins. With the full k-points, and relaxed only where that promised a gain, the best other state lies 3.1 meV per La or Y atom higher."]}}